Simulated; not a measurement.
{"formula": "BaNi2S4", "space_group": "P2_1/m", "property": "band gap", "method": {"name": "HSE06, without phonons or spin–orbit coupling, but for the values that name the coupling", "program": "dft", "known_error": "In our tests on eight compounds of Cr, Fe, Co or Ni without moments, HSE06's gap was always wider than the measured one, by 0.5 to 2.3 eV, about as much as it lay above plain r²SCAN's."}, "notes": ["HSE06's band edges were sought on its k-mesh, at points where the ground state's bands lie at or near their edges, and where its own levels pointed to a narrower gap. So a place that symmetry doesn't fix is usually taken from those bands, and is only rough.", "Coordinates of k are in the reciprocal axes of the conventional cell."], "structure": {"cell": {"a": 6.495, "b": 6.515, "c": 7.145, "beta": 109.43}, "sites": [["Ba", "2e", 0.2825, 0.25, 0.4927], ["Ni", "2a", 0, 0, 0], ["Ni", "2e", 0.5125, 0.25, 0.0079], ["S", "2e", 0.0254, 0.25, 0.8004], ["S", "2e", 0.7909, 0.25, 0.5134], ["S", "4f", 0.3595, 0.0034, 0.1237]], "relaxed_in": "r²SCAN", "starting_structure": "a guess, made by putting other elements into another crystal's structure, and relaxing or resizing it with learned potentials"}, "values": {"band_gap_eV": 1.97, "gap_type": "indirect", "valence_top_at": "zone-boundary point k = (0.5, 0, 0)", "conduction_bottom_at": "near k = (0.42, 0, −0.37)", "least_direct_gap_eV": 2.16, "least_direct_gap_at": "near k = (0.43, 0, −0.29)", "band_gap_with_spin_orbit_eV": 1.97}, "ground_state": {"method": "r²SCAN", "program": "dft", "energy_above_hull_meV_per_atom": 33, "band_gap_eV": 0.77, "magnetic_order": "none"}, "notes_on_the_results": {"notes": ["Spin–orbit coupling doesn't change the gap in r²SCAN on this structure, and so is taken not to change HSE06's."]}, "run_times": {"this_property": ["HSE06 single point with band energies (14 atoms, 48 k-points, bands at 6 k-points): 41 s on 16 vCPUs (AMD EPYC).", "r²SCAN+SOC single point with band energies (14 atoms, 48 k-points, with a search for the band edges over many further k-points): 23 s on 16 vCPUs (AMD EPYC).", "Together these used 17 vCPU-minutes.", "Of these, the runs added for a study of the band edges with spin–orbit coupling (methods run: r²SCAN+SOC) used 6.1 vCPU-minutes.", "A calculation may also rest on runs that weren't added for it."]}}